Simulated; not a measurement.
{"formula": "MgPdZn2", "space_group": "I4/mmm", "property": "relaxed structure and formation energy", "method": {"name": "r²SCAN", "program": "dft", "known_error": "On alloys and other crystals with few anions or none in our tests, it missed measured formation enthalpies by 0.05 eV per atom and volumes by 1.5% on average. Its competing phases and elements may have used one too. Put on one zero, their energies agreed within 0.13 meV per atom in nine of ten, but about one magnetic run in fifty ended in another state."}, "notes": ["A learned potential took the relaxation's first steps, and DFT finished it. No distortion of lower symmetry was looked for, except any that an order of spins or orbitals brings, so the crystal may be unstable against one.", "The hull is built from a list of measured and predicted phases of these elements, in the same method. Most of those were relaxed by a learned potential and then loosely by DFT, which in a few left the potential's cell as it was.", "In our tests the cohesive energies of 22 transition metals missed by 0.4 eV per atom on average, and a compound carries its elements' errors in proportion.", "The states at the Fermi level are averaged over about 0.1 eV.", "The formation energy is relative to hcp Mg, fcc Pd (ferromagnetic in r²SCAN, unlike the real metal; the moments lower that metal by about 10 meV per Pd atom) and hcp Zn.", "Our list of phases has no other structure of this formula, so none was compared."], "structure": {"cell": {"a": 3.796, "c": 8.197}, "sites": [["Mg", "2a", 0, 0, 0], ["Pd", "2b", 0, 0, 0.5], ["Zn", "4d", 0, 0.5, 0.25]], "relaxed_in": "r²SCAN", "before_relaxation": {"source": "a calculated one from the Open Quantum Materials Database", "space_group": "I4/mmm", "cell": {"a": 3.823, "c": 8.3}, "sites": [["Mg", "2a", 0, 0, 0], ["Pd", "2b", 0, 0, 0.5], ["Zn", "4d", 0, 0.5, 0.25]]}}, "values": {"formation_energy_eV_per_atom": -0.436, "energy_above_hull_meV_per_atom": 19, "cohesive_energy_eV_per_atom": 2.62, "band_gap_eV": 0.0, "states_at_fermi_level_per_eV_per_atom": 0.2, "unenhanced_sommerfeld_coefficient_mJ_per_K2_per_mol_of_atoms": 0.48, "density_g_per_cm3": 7.35, "volume_Å3_per_atom": 14.76, "magnetic_order": "none", "dimensions_of_bonding": 3, "is_polar": false, "nearest_neighbours_Å": {"Mg–Pd": 2.68, "Zn–Zn": 2.68}, "neighbours": {"Mg": "4 Pd at 2.68 Å and 8 Zn at 2.79 Å [cuboctahedron]", "Pd": "4 Mg at 2.68 Å and 8 Zn at 2.79 Å [cuboctahedron]", "Zn": "4 Zn at 2.68 Å, 4 Mg at 2.79 Å and 4 Pd at 2.79 Å [cuboctahedron]"}, "shortest_distances_of_other_pairs_Å": {"Mg–Mg": 3.8, "Pd–Pd": 3.8}, "lowest_mixture_of_other_formulas": [{"formula": "Mg2PdZn3", "space_group": "R-3m", "share_of_atoms": 0.75, "formation_energy_eV_per_atom": -0.409, "structure_is_from": "Alexandria"}, {"formula": "PdZn", "space_group": "P4/mmm", "share_of_atoms": 0.25, "formation_energy_eV_per_atom": -0.596, "structure_is_from": "the Materials Project"}], "energy_above_that_mixture_meV_per_atom": 19}, "notes_on_the_results": {"notes": ["The relaxed crystal is itself among the listed phases, one from OQMD.", "No lower state came from starting with parallel spins."]}, "run_times": {"relaxation_and_ground_state": ["The learned potential PET-MAD, first guess at the structure, which DFT may not use (4 atoms): 9 s on 4 vCPUs (Intel Xeon).", "r²SCAN single point, 4 runs (4 atoms): from 6 s (600 k-points, light settings) to 8 s (600 k-points, spin-polarised, light settings) on 4 vCPUs (AMD EPYC), summing to 29 s.", "r²SCAN relaxation (4 atoms, 600 k-points, 4 steps): 8 s on 4 vCPUs (AMD EPYC).", "r²SCAN relaxation (4 atoms, 3,888 k-points, 6 steps): 11 s on 16 vCPUs (AMD EPYC).", "r²SCAN single point with band energies (4 atoms, 864 k-points, bands at 301 k-points): 10 s on 4 vCPUs (AMD EPYC).", "Together these used 6.7 vCPU-minutes."]}}